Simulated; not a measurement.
{"formula": "FrBa2Zn2F9", "space_group": "R3m", "property": "spin–orbit splittings at the band edges", "method": {"name": "r²SCAN with spin–orbit coupling", "program": "dft", "known_error": "In our tests on 11 semiconductors with no atom heavier than tellurium, r²SCAN's split-off energies were typically 5% under the measured ones (in Carrier and Wei, arXiv:cond-mat/0403409), while its gaps are usually too narrow, and its spin splittings have had only one test against measurement (Sakano et al., arXiv:1205.3005)."}, "notes": ["The bands, and so the gap, were made self-consistent with spin–orbit coupling, with no atom moved.", "Coordinates of k are in the reciprocal axes of the conventional cell.", "The remaining notes are on the crystal's structure and ground state.", "Nearly all the compounds of Fr from which the hull is built are copies of like elements' compounds, so a missing competing phase is likelier than usual.", "The gap of a halide in r²SCAN is typically 25 to 35% too narrow, by our tests.", "With spin–orbit coupling a gap in r²SCAN is usually too narrow, so it needn't be nearer the real one than the gap without."], "values": {"r²SCAN_gap_without_the_coupling_eV": 5.68, "r²SCAN_gap_with_the_coupling_eV": 5.45, "valence_top_at": "near k = (0, 0, 1.34)", "conduction_bottom_at": "Γ", "valence_spin_splitting_meV": 2, "valence_spin_splitting_coefficient_α_eV_Å": "under 0.05", "conduction_spin_splitting_meV": 0, "conduction_spin_splitting_coefficient_α_eV_Å": "under 0.05"}, "structure": {"cell": {"a": 5.94, "c": 21.237}, "sites": [["Fr", "3a", 0, 0, 0], ["Ba", "3a", 0, 0, 0.2158], ["Ba", "3a", 0, 0, 0.4242], ["Zn", "3a", 0, 0, 0.6098], ["Zn", "3a", 0, 0, 0.8251], ["F", "9b", 0.1578, 0.8422, 0.5444], ["F", "9b", 0.1621, 0.8379, 0.3186], ["F", "9b", 0.168, 0.832, 0.7814]], "relaxed_in": "r²SCAN", "starting_structure": "a guess, made by putting other elements into another crystal's structure, with its cell estimated from like compounds, by learned potentials and a fit to DFT's volumes"}, "ground_state": {"method": "r²SCAN", "program": "dft", "energy_above_hull_meV_per_atom": 30, "magnetic_order": "none"}, "notes_on_the_results": {"notes": ["Without the coupling, neither edge is a threefold level that lies clear of the other bands, so no split-off energy is given.", "Spins at the valence edge: the band's two branches lie 2.1 meV apart. The edge lies 0.046 Å⁻¹ from the zone-boundary point k = (0, 0, 1.5), where time reversal makes them meet, and under 1 meV higher than the band there. Near that point they have no splitting that is linear in k, or one with a coefficient under 0.05 eV Å. The fit gives about 0.023, which is too small to be resolved here.", "Spins at the conduction edge: the band's two branches lie within 1 meV of each other. Near Γ they have no splitting that is linear in k, or one with a coefficient under 0.05 eV Å. The fit gives about 0.024, which is too small to be resolved here."]}, "run_times": {"this_property": ["r²SCAN+SOC single point with band energies (14 atoms, 50 k-points, with a search for the band edges over many further k-points): 2.8 min on 16 vCPUs (Intel Xeon)."]}}